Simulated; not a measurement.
{"property": "core-level binding energies and their shifts (XPS)", "surface": "bare RuAl(110)", "species": "SiCl2 (silicon dichloride), after a reaction on the surface. It is split into ClSi (bonded to the surface's Al and Ru) and Cl (bonded to the surface's Al and Ru). Within the adsorbate 1 Si–Cl bond opened.", "structure_from": "r²SCAN+rVV10 in our DFT code relaxed it, after a search with a learned potential. That search was for the whole adsorbate and met this product on the way, so other products may lie lower, and the barrier to it wasn't calculated. In that functional it lies at -4.40 eV from the clean slab and the free adsorbate.", "series": ["Core levels of the products of the adsorption of SiCl2 on bare silicides and aluminides, changing the compound"], "slab": "The slab was cut from the bulk crystal, with 4 atomic layers. The lowest 2 are held at the bulk's places. Here its cell has 32 Ru, 32 Al, Si and 2 Cl in all, on 1.00 nm², which makes 1.00 of the added species per nm².", "definition": "A binding energy is the energy that takes one electron out of that atom's core shell, with the other electrons relaxed and the nuclei held, as in the main line of an X-ray photoelectron spectrum (XPS). It counts from the Fermi level. For a shift from a gas, the clean face's work function is added. A shift is this line less the other, so that a positive one is a higher binding energy. Its initial-state part is the change in the depth of the shell's Kohn–Sham level without a hole, and its final-state part is the rest, which is negative where the hole is better screened. Satellites, multiplets and vibrations are left out.", "method": "Plane-wave PAW DFT in VASP 6.6.1, in r²SCAN, RPBE and PBEsol, all on that one structure, with a cutoff of 450 eV, real-space projectors, Gaussian smearing of 0.15 eV, a Γ-centred 3×3 mesh, and the Coulomb kernel cut off across the vacuum. The PAW files are Ru, Al_GW, Si_GW and Cl_GW. Each energy is the difference of two self-consistent total energies, with and without the hole (ΔSCF). The hole is spherical and has no spin, and the rest of the core is frozen. The runs have no spin. The electron goes to the Fermi level. Our own classical correction, for a charge and its mirror image with the calculated dipole, takes out the repulsion of the hole's periodic images. Charges are Bader's, from critic2, and count the hole's own. They're only a rough guide to a shift, since a hole makes its atom's basin swell, and the border between two atoms of one element moves easily. So a species' gain of Bader electrons overstates what the hole draws from the slab, most of all where its atom is bonded to the surface. A bond here is a distance within about 0.4 Å of the sum of two covalent radii.", "scale": "The calculation gives only differences, so each functional is made to match one measured line of each element, which no shift depends on: Si 2p3/2 at 107.1 eV in SiH4 gas (our estimate from the 107.3 eV that Ozaki et al., 2016 give for Si 2p, which we take for the doublet's centre); Cl 2p3/2 at 207.39 eV in HCl gas (as given by Beach, 1985); Al 2p3/2 at 72.7 eV from the Fermi level in aluminium (as given by Preobrajenski et al., 2021); Ru 3d5/2 at 280 eV from the Fermi level in ruthenium (as given by the X-Ray Data Booklet).", "known_errors": "Our lab check was on faces of metals, clean and with atoms or small molecules. r²SCAN missed 19 measured shifts of the substrate's own top atoms by 0.07 eV on average, or 20% of their mean size (RPBE by 0.06 eV and PBEsol by 0.06 eV), and by 0.1 at most, and had the right sign in 15 of the 15 of 0.2 eV or more. It missed 34 binding energies by 0.20 eV on average, or 0.05% (RPBE by 0.26 eV and PBEsol by 0.27 eV), and by 0.7 at most. In a change of those from one species or surface to another it missed by 0.29 eV, or 23% of the changes' mean size. That met our own marks. It had no case like this one, with such a species on this sort of substrate, so these values' errors may be larger. The scale of Al and Ru is set in a metallic crystal, and carries over to other materials less well. On such scales r²SCAN's binding energies of gases were off from measurements by -0.1 to +0.1 eV for Sn, -1.2 to -0.3 eV for Ti, -1.1 to -0.3 eV for Cr, +0.3 to +0.4 eV for Fe and +0.2 to +0.9 eV for Co (at most 0.3%), and no other element was tested. A distance between such a line and another element's has that error too, and shifts between like compounds should be surer. On the molecules by which we chose the PAW files, r²SCAN's shifts differed on average from those of all-electron PySCF, whose whole core relaxes, by 0.18 eV for Si (7%; 6 molecules; 0.11 eV in the final-state part alone), 0.09 eV for Cl (3%; 7 molecules; 0.03 eV in the final-state part alone), 0.15 eV for Al (6%; 6 molecules; 0.09 eV in the final-state part alone) and 0.34 eV for Ru (5%; 3 molecules; 0.07 eV in the final-state part alone). In tests on Al, Cu or Ru, a line moved by 0.02 eV on average and 0.07 at most with the holes twice as far apart, at the same coverage (6 holes, in PBEsol); by 0.01 eV on average and 0.02 at most with a finer k-mesh (6 holes, in PBEsol); by 0.04 eV on average and 0.14 at most with a cutoff of 600 eV and exact projectors (6 holes, in r²SCAN). At the top of a tall species the holes' distance moved one by 0.11 eV. No thicker slab of a metal was tested. No shift of a surface species from a free molecule was checked against measurements, and such a one also has the error of the face's vacuum level. The lines are for this coverage, and include the field of the species in the other cells. In three PBEsol tests outside metals, a quarter of the coverage moved a line by 0.14 to 0.37 eV, or 14 to 27% of the species' change to the vacuum level. A line also depends on its structure: bonds 0.02 Å shorter moved one molecule's Hf 4f by 0.22 eV.", "substrate": {"about": "Its own lines are of a hole in a supercell of 128 atoms of the bulk crystal, at the slab's calculated lattice. The scales' crystals have lattices of their own, so even a pure metal's line can differ a little from the one that sets its scale.", "binding_energy_eV": {"Ru 3d5/2": {"r²SCAN": 278.67, "RPBE": 278.71, "PBEsol": 278.68}, "Al 2p3/2": {"r²SCAN": 71.62, "RPBE": 71.71, "PBEsol": 71.67}}, "clean_face's_work_function_eV": {"r²SCAN": 4.75, "RPBE": 4.58, "PBEsol": 4.8}, "work_function_with_the_species_in_r²SCAN_eV": 5.02}, "lines": [{"line": "Si 2p3/2", "atom": "Si1", "which_is": "Si in ClSi, bonded to Cl, and to 2 Ru and Al of the surface", "atoms_like_it_with_itself": 1, "bond_lengths_ang": {"Cl": [2.05], "surface Ru": [2.26, 2.27], "surface Al": [2.69]}, "height_over_the_clean_face's_outermost_heavy_atom_ang": 1.7, "binding_energy_eV": {"r²SCAN": 99.63, "RPBE": 99.67, "PBEsol": 99.78}, "shifts": [{"from": "free SiCl2's Si bonded to 2 Cl", "eV": {"r²SCAN": -4.85, "RPBE": -4.82, "PBEsol": -4.65}, "initial-state_part_in_r²SCAN_eV": -0.97, "final-state_part_in_r²SCAN_eV": -3.88}], "in_r²SCAN": {"bader_charge_without_and_with_the_hole_e": [1.08, 0.13], "species'_gain_of_bader_electrons_with_the_hole": 1.72, "correction_for_the_hole's_images_already_included_eV": 0.0}}, {"line": "Cl 2p3/2", "atom": "Cl2", "which_is": "Cl, bonded to Al and 2 Ru of the surface", "atoms_like_it_with_itself": 1, "bond_lengths_ang": {"surface Al": [2.43], "surface Ru": [2.47, 2.48]}, "height_over_the_clean_face's_outermost_heavy_atom_ang": 1.9, "binding_energy_eV": {"r²SCAN": 198.82, "RPBE": 198.88, "PBEsol": 198.95}, "shifts": [{"from": "free SiCl2's Cl bonded to Si", "eV": {"r²SCAN": -2.56, "RPBE": -2.59, "PBEsol": -2.4}, "initial-state_part_in_r²SCAN_eV": 0.53, "final-state_part_in_r²SCAN_eV": -3.09}], "in_r²SCAN": {"bader_charge_without_and_with_the_hole_e": [-0.63, -0.11], "species'_gain_of_bader_electrons_with_the_hole": 0.58, "correction_for_the_hole's_images_already_included_eV": -0.01}}, {"line": "Cl 2p3/2", "atom": "Cl3", "which_is": "Cl in ClSi, bonded to Si", "atoms_like_it_with_itself": 1, "bond_lengths_ang": {"Si": [2.05]}, "height_over_the_clean_face's_outermost_heavy_atom_ang": 3.8, "binding_energy_eV": {"r²SCAN": 198.98, "RPBE": 199.0, "PBEsol": 199.0}, "shifts": [{"from": "free SiCl2's Cl bonded to Si", "eV": {"r²SCAN": -2.41, "RPBE": -2.48, "PBEsol": -2.35}, "initial-state_part_in_r²SCAN_eV": 0.0, "final-state_part_in_r²SCAN_eV": -2.41}], "in_r²SCAN": {"bader_charge_without_and_with_the_hole_e": [-0.74, -0.08], "species'_gain_of_bader_electrons_with_the_hole": 0.89, "correction_for_the_hole's_images_already_included_eV": -0.09}}, {"line": "Al 2p3/2", "atom": "Al4", "which_is": "surface Al bonded to 6 Ru and 4 Al, and to Cl and Si of the species", "atoms_like_it_with_itself": 1, "bond_lengths_ang": {"Ru": [2.54, 2.54, 2.59, 2.59, 2.66, 2.67], "Al": [2.9, 2.94, 2.94, 3.01], "species Cl": [2.43], "species Si": [2.69]}, "height_over_the_clean_face's_outermost_heavy_atom_ang": 0.0, "binding_energy_eV": {"r²SCAN": 72.61, "RPBE": 72.65, "PBEsol": 72.62}, "shifts": [{"from": "the substrate's own line", "eV": {"r²SCAN": 1.0, "RPBE": 0.95, "PBEsol": 0.95}, "initial-state_part_in_r²SCAN_eV": 1.02, "final-state_part_in_r²SCAN_eV": -0.02}], "in_r²SCAN": {"bader_charge_without_and_with_the_hole_e": [1.99, 0.59], "correction_for_the_hole's_images_already_included_eV": 0.0}}, {"line": "Ru 3d5/2", "atom": "Ru5", "which_is": "surface Ru bonded to 6 Al and 4 Ru, and to Si of the species", "atoms_like_it_with_itself": 2, "bond_lengths_ang": {"Al": [2.56, 2.57, 2.59, 2.62, 2.62, 2.63], "Ru": [2.88, 2.99, 3.02, 3.1], "species Si": [2.26]}, "height_over_the_clean_face's_outermost_heavy_atom_ang": 0.1, "binding_energy_eV": {"r²SCAN": 278.82, "RPBE": 278.85, "PBEsol": 278.81}, "shifts": [{"from": "the substrate's own line", "eV": {"r²SCAN": 0.15, "RPBE": 0.14, "PBEsol": 0.13}, "initial-state_part_in_r²SCAN_eV": 0.13, "final-state_part_in_r²SCAN_eV": 0.02}], "in_r²SCAN": {"bader_charge_without_and_with_the_hole_e": [-1.97, -1.81], "correction_for_the_hole's_images_already_included_eV": 0.0}}, {"line": "Ru 3d5/2", "atom": "Ru6", "which_is": "surface Ru bonded to 6 Al and 4 Ru, and to Cl of the species", "atoms_like_it_with_itself": 2, "bond_lengths_ang": {"Al": [2.51, 2.58, 2.59, 2.6, 2.63, 2.66], "Ru": [2.93, 2.99, 3.0, 3.03], "species Cl": [2.48]}, "height_over_the_clean_face's_outermost_heavy_atom_ang": 0.1, "binding_energy_eV": {"r²SCAN": 278.65, "RPBE": 278.69, "PBEsol": 278.68}, "shifts": [{"from": "the substrate's own line", "eV": {"r²SCAN": -0.02, "RPBE": -0.02, "PBEsol": -0.01}, "initial-state_part_in_r²SCAN_eV": 0.11, "final-state_part_in_r²SCAN_eV": -0.13}], "in_r²SCAN": {"bader_charge_without_and_with_the_hole_e": [-1.54, -1.4], "correction_for_the_hole's_images_already_included_eV": 0.0}}], "agreement_of_the_functionals": {"shifts_whose_sign_they_agree_on": 5, "shifts_whose_sign_they_disagree_on": 0, "other_shifts_within_0.1_eV_of_zero_in_one_or_more": 1, "their_mean_span": "0.10 eV, or 6% of the shifts' mean size"}, "clean_face's_top_atoms'_binding_energies_in_r²SCAN_eV": ["Ru bonded to 6 Al and 4 Ru, 0.0 Å deep: 278.53", "Al bonded to 6 Ru and 4 Al, 0.0 Å deep: 71.71", "Al bonded to 8 Ru and 6 Al, 2.1 Å deep: 71.68", "Ru bonded to 8 Al and 6 Ru, 2.1 Å deep: 278.81"], "structure": {"about": "In Å, with z along the outward normal. The atoms with lines are numbered, and the rest of the species and the slab's nearest atoms follow.", "cell_ang": [[11.907, 0.0, 0.0], [-5.954, 8.42, 0.0], [0.0, 0.0, 21.0]], "atoms": ["Si1 0.00 0.00 0.00", "Cl2 0.00 3.55 0.21", "Cl3 0.00 -0.11 2.04", "Al4 0.00 2.07 -1.72", "Ru5 -1.55 -0.01 -1.66", "Ru6 1.46 4.29 -1.65", "Ru 1.55 0.00 -1.65", "Ru -1.47 4.29 -1.64", "Al 2.96 6.31 -1.71", "Ru -1.48 2.14 -3.78", "Ru 1.48 2.14 -3.78", "Al -2.94 2.15 -1.68", "Al 0.00 4.26 -3.77", "Al 2.94 2.17 -1.68", "Al -0.01 6.44 -1.75", "Al 0.00 0.02 -3.78", "Al 0.01 -2.12 -1.73", "Al 2.96 4.24 -3.81", "Al -2.99 0.03 -3.86", "Ru -4.42 0.04 -1.73", "Ru -1.48 -2.08 -3.80", "Ru 1.49 6.35 -3.81", "Ru 4.46 4.22 -1.73"]}, "run_times": ["the ground state of a slab in VASP, in PBEsol and then RPBE and then r²SCAN (67 atoms): 916 s on 16 vCPUs (Intel Xeon).", "a core hole of a slab in VASP, in PBEsol and then RPBE and then r²SCAN, 6 runs (67 atoms): 720 to 1,760 s each on 16 vCPUs (AMD EPYC)."]}